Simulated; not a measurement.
{"formula": "Ni(O2)Cl", "space_group": "P-1", "property": "band gap", "method": {"name": "HSE06, without phonons or spin–orbit coupling", "program": "dft", "known_error": "In our tests on 44 magnetic insulators of 3d metals, HSE06 missed the measured gap, mostly an edge of absorption, by 0.7 eV on average, and was usually too wide."}, "notes": ["The least direct gap is taken within one spin.", "HSE06's band edges were sought on its k-mesh, at points where the ground state's bands lie at or near their edges, and where its own levels pointed to a narrower gap. So a place that symmetry doesn't fix is usually taken from those bands, and is only rough.", "HSE06 can hold up moments and open a false gap in a compound that is really a metal, as many with one d electron or a mixed valence are.", "Coordinates of k are in the reciprocal axes of the conventional cell.", "The remaining notes are on the crystal's structure and ground state.", "r²SCAN+U+rVV10 can choose the wrong magnetic order, or give one to a crystal that really has none."], "caution": "The crystal's structure or ground state is in some doubt; see the notes after the results.", "structure": {"cell": {"a": 3.662, "b": 6.003, "c": 5.896, "alpha": 116.78, "beta": 98.38, "gamma": 91.62}, "sites": [["Ni", "2i", 0.22, 0.0029, 0.2531], ["Cl", "2i", 0.2119, 0.7585, 0.4772], ["O", "2i", 0.2117, 0.1813, 0.0363], ["O", "2i", 0.4771, 0.745, 1.0072]], "relaxed_in": "r²SCAN+U+rVV10 (U = 2.4 eV on Ni)", "starting_structure": "a calculated one from the Alexandria database"}, "values": {"band_gap_eV": 1.13, "gap_type": "indirect", "valence_top_at": "Γ", "conduction_bottom_at": "near k = (0.21, 0.46, −0.2)", "least_direct_gap_eV": 1.21, "least_direct_gap_at": "near k = (0.25, 0.5, −0.27)", "sizes_of_the_largest_moments_within_atomic_spheres_μB": {"Ni": 1.55, "O": 0.27, "Cl": 0.12}}, "ground_state": {"method": "r²SCAN+U+rVV10", "program": "dft", "energy_above_hull_meV_per_atom": 159, "band_gap_eV": 0.0, "magnetic_order": "ferromagnetic", "kind_of_order_is_decided_in_this_method": false}, "notes_on_the_results": {"notes": ["Both edges belong to the majority spin.", "The structure was relaxed as a metal's, since r²SCAN+U+rVV10 leaves it no gap.", "The remaining notes are on the crystal's structure and ground state.", "The magnetic order is undecided, since the lowest states are too close to rank with confidence.", "The crystal's O₂ or O₃ groups have unpaired electrons, which r²SCAN+U+rVV10 spreads into a band. The superoxides of K, Rb and Cs are really insulators (Kováčik et al., 2012, arXiv:1206.1423), and this crystal may well be one too."]}, "run_times": {"this_property": ["HSE06 single point with band energies, 2 runs (8 atoms, 160 k-points, spin-polarised): 2.8 min (bands at 14 k-points) and 3.4 min (bands at 12 k-points) on 16 vCPUs (Intel Xeon)."]}}